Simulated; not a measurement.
{"formula": "Cu(NH3)Cl", "space_group": "I2_13", "property": "effective masses", "method": {"name": "r²SCAN+rVV10 without spin–orbit coupling or phonons, as the bare bands' conductivity masses, averaged over each edge's carriers at 300 K", "program": "The DFT code and BoltzTraP2 26.3.1", "known_error": "In our tests against HSE06 with spin–orbit coupling, r²SCAN's mean masses were 8% off for the electrons of 12 semiconductors and 13% off for the holes of nine, which were mostly too light."}, "notes": ["The distance to the next band is the least at one k-point, among the states within 0.1 eV of the edge.", "The remaining notes are on the crystal's structure and ground state.", "r²SCAN binds monovalent Cu in halides too weakly against divalent Cu and the metal, by 0.3 to 0.5 eV for each Cu atom in our tests against measurement. So it makes the real CuCl, CuBr and CuI unstable, and halides with less Cu too stable.", "r²SCAN+rVV10 puts Cu's and Ag's filled d levels too high, so such a compound's gap is typically 0.6 to 1.1 eV too narrow, and can close."], "caution": "The crystal's structure or ground state is in some doubt; see the notes after the results.", "structure": {"cell": {"a": 8.26}, "sites": [["Cu", "8a", 0.3718, 0.3718, 0.3718], ["N", "8a", 0.2404, 0.2404, 0.2404], ["H", "24c", 0.1609, 0.3075, 0.1732], ["Cl", "8a", 0.0183, 0.0183, 0.0183]], "relaxed_in": "r²SCAN+rVV10", "starting_structure": "a measured one from the Crystallography Open Database"}, "values": {"electron_mass_mₑ": 0.55, "electron_density_of_states_mass_mₑ": 0.54, "effective_density_of_conduction_states_at_300_K_per_cm3": 9.9e+18, "conduction_bottom_at": "Γ", "distance_to_the_next_conduction_band_eV": 0.93, "hole_mass_mₑ": 1.5, "hole_density_of_states_mass_mₑ": 1.4, "effective_density_of_valence_states_at_300_K_per_cm3": 4.2e+19, "valence_top_at": "H", "distance_to_the_next_valence_band_eV": 0.93}, "ground_state": {"method": "r²SCAN+rVV10", "program": "dft", "energy_above_hull_meV_per_atom": 50, "magnetic_order": "none"}, "notes_on_the_results": {"notes": ["The remaining notes are on the crystal's structure and ground state.", "Its volume ends 5% smaller than in the measured structure from which it began, which is beyond the usual error."]}, "run_times": {"this_property": ["r²SCAN+rVV10 single point with band energies (24 atoms, 32 k-points, bands at 18 k-points): 14 s on 4 vCPUs (Intel Xeon).", "r²SCAN+rVV10 single point with band energies, 4 runs (24 atoms, 32 k-points): from 9 s (bands at 47 k-points) to 20 s (bands at 320 k-points) on 16 vCPUs (AMD EPYC), summing to 59 s.", "BoltzTraP2, band interpolation and Boltzmann transport (24 atoms, 2 bands, 118 irreducible k-points): 3 s on 4 vCPUs (AMD EPYC).", "Together these used 17 vCPU-minutes."]}}